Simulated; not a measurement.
{"formula": "CaCo2As2", "space_group": "I4/mmm", "property": "orbital make-up of the electronic states", "method": {"name": "r²SCAN, with Löwdin's projections of the states", "program": "our DFT code", "known_error": "In our tests on 61 crystals, our DFT code and VASP agreed within 0.05 eV on a centre and 1 point on a share nine times in ten, but another choice of orbitals often changes a share by 10 to 60% of itself, and typically moves a centre by 0.1 eV, or by 0.3 for an early metal's d and 0.7 for a metal's p."}, "notes": ["Our DFT code projects the states on free atoms' orbitals, made orthogonal by Löwdin's method, and our own script averages over energy, so counts and shares are approximate.", "A shell's centre is the mean energy of the middle 80% of its filled states, over all its element's atoms, and its marks are the means around their 10% and 90% points. Its count includes its share of the bonds, so a formally empty shell has one too.", "Energies are from the Fermi level, and states are counted down to −12 eV, or −17 for As 4s and As 4p. A shell may have gaps between its marks, so its centre is a mean and needn't be a level. Weight in a distant band can pull a mark far out, and the centre too.", "Densities of states are of both spins, and are converged to about 5%, except beside narrow peaks and in dips. Those at the Fermi level are averaged over about 0.1 eV, so beside a steep edge they take in its tail.", "The rest of the states lies in shells that aren't named, such as most elements' outer s, or in no orbital, as between the atoms. Most metals' empty p shells aren't projected on, so their neighbours' counts and shares take in part of that weight.", "The empty d shell of Ca is projected on for the shares, and not for the counts.", "The d shell of Ca is wide enough to take in part of the neighbours' states, so its weight at the Fermi level can be too high.", "The remaining notes are on the crystal's structure and ground state.", "r²SCAN puts the magnetic metals Cr, Fe and Co too low in energy beside many of their compounds, so one that has been made can seem unstable, most of all where that element is among its competing phases.", "r²SCAN can give a metal moments that are too large, or that the real one lacks, and can choose the wrong order."], "structure": {"cell": {"a": 4.009, "c": 10.078}, "sites": [["Ca", "2a", 0, 0, 0], ["Co", "4d", 0, 0.5, 0.25], ["As", "4e", 0, 0, 0.3637]], "relaxed_in": "r²SCAN", "starting_structure": "a calculated one from the Materials Project"}, "values": {"filled_shells": {"Co 3d": {"electrons_per_atom": 8.0, "centre_eV": -1.93, "lower_mark_eV": -4.1, "upper_mark_eV": -0.6}, "As 4s": {"electrons_per_atom": 1.7, "centre_eV": -12.17, "lower_mark_eV": -13.3, "upper_mark_eV": -7.7}, "As 4p": {"electrons_per_atom": 4.0, "centre_eV": -4.47, "lower_mark_eV": -6.3, "upper_mark_eV": -1.9}}, "states_at_the_fermi_level_per_eV_per_atom": 0.43, "mean_states_per_eV_per_atom_in_ranges_from_the_fermi_level": {"−1.5 to 0 eV": 1.07, "−0.3 to 0 eV": 0.48, "0 to 0.3 eV": 0.4, "0 to 1.5 eV": 0.53}, "shares_at_the_fermi_level_percent": {"Co 3d": 58, "As 4p": 21, "Ca 3d": 11, "As 4s": 3, "the rest": 8}, "states_at_the_fermi_level_per_eV_per_atom_of_its_element": {"Ca 3d": 0.24, "Co 3d": 0.62, "As 4s": 0.028, "As 4p": 0.22}}, "ground_state": {"method": "r²SCAN", "program": "our DFT code", "energy_above_hull_meV_per_atom": 1, "magnetic_order": "ferromagnetic"}, "notes_on_the_results": {"notes": ["Within 1.5 eV of the Fermi level the density of states, per eV and atom and averaged over about 0.1 eV, is highest (1.66) at −1.20 eV. It stays above half of that from −2.08 to −0.48 eV. Within 1.5 eV of the Fermi level it is lowest (0.37) at +0.50 eV."]}, "run_times": {"this_property": ["Our DFT code, r²SCAN single point with density of states, 2 runs (5 atoms, 10×10×10 k-mesh, 18×18×18 k-mesh for the density of states, spin-polarised): 15 to 49 s each on 16 vCPUs.", "Of these, the runs added for the analysis of the shells used 4.0 vCPU-minutes.", "Of these, the runs added for the analysis of the Fermi level used 13 vCPU-minutes."]}}